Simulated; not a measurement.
{"formula": "NaHgGaF6", "space_group": "P-31c", "property": "effective masses", "method": {"name": "r²SCAN without spin–orbit coupling or phonons, as the bare bands' conductivity masses, averaged over each edge's carriers at 300 K", "program": "The DFT code and BoltzTraP2 26.3.1", "known_error": "We have no test on bands as narrow as its holes', whose masses depend strongly on the functional, and whose real carriers often hop as small polarons, while in our tests the electrons' masses of 12 semiconductors were 8% off HSE06's."}, "notes": ["A carrier's mass is the harmonic mean over directions.", "The distance to the next band is the least at one k-point, among the states within 0.1 eV of the edge.", "Spin–orbit coupling on its heavy atoms can change the masses markedly.", "Values are capped at 50 mₑ. A heavier mass is only rough, and the interpolation's noise can make it far too light.", "The remaining notes are on the crystal's structure and ground state.", "The gap of a halide in r²SCAN is typically 25 to 35% too narrow, by our tests.", "With spin–orbit coupling a gap in r²SCAN is usually too narrow, so it needn't be nearer the real one than the gap without."], "values": {"electron_mass_mₑ": 0.66, "electron_masses_by_direction_mₑ": {"in the ab plane": 0.62, "along c": 0.77}, "electron_density_of_states_mass_mₑ": 0.65, "effective_density_of_conduction_states_at_300_K_per_cm3": 1.3e+19, "conduction_bottom_at": "Γ", "distance_to_the_next_conduction_band_eV": 0.86, "hole_mass_mₑ": 18, "hole_masses_by_direction_mₑ": {"in the ab plane": 12, "along c": "over 50"}, "hole_density_of_states_mass_mₑ": 26, "effective_density_of_valence_states_at_300_K_per_cm3": 3.3e+21, "valence_top_at": "Γ", "distance_to_the_next_valence_band_eV": 0.0}, "structure": {"cell": {"a": 5.617, "c": 9}, "sites": [["Na", "2b", 0, 0, 0], ["Hg", "2c", "1/3", "2/3", 0.25], ["Ga", "2d", "2/3", "1/3", 0.25], ["F", "12i", 0.0551, 0.383, 0.6326]], "relaxed_in": "r²SCAN", "starting_structure": "a calculated one from the Alexandria database"}, "ground_state": {"method": "r²SCAN", "program": "dft", "energy_above_hull_meV_per_atom": 25, "magnetic_order": "none"}, "notes_on_the_results": {"notes": ["Holes, whose edge lies at Γ: 12.3 mₑ in the ab plane and 170 along c, with a harmonic mean of 17.8. Their density-of-states mass, with all bands and valleys, is 26.0 mₑ. Two bands meet at the edge, to within 5 meV."]}, "run_times": {"this_property": ["r²SCAN single point with band energies, 2 runs (18 atoms, 48 k-points, bands at 40 k-points): 14 to 15 s each on 4 vCPUs (Intel Xeon).", "r²SCAN single point with band energies, 3 runs (18 atoms, 48 k-points): from 8 s (bands at 320 k-points) to 9 s (bands at 58 k-points) on 16 vCPUs, summing to 25 s.", "BoltzTraP2, band interpolation and Boltzmann transport (18 atoms, 5 bands, 118 irreducible k-points): 3 s on 4 vCPUs (AMD EPYC).", "Together these used 8.8 vCPU-minutes."]}}